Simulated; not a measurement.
{"fragment": "Ir(cyclo[C(CH2CH2)CHCHCHCH])(chd)", "formula": "IrC13H16", "abbreviations": {"chd": "1,3-cyclohexadiene, C6H8"}, "face": "Ir(100)", "about": "Part of a network of reactions for the thermal atomic layer deposition of Ir on itself. The slab was cut from the crystal at rev-vdW-DF2's lattice (a = 3.859 Å), and is 7.7 Å thick, with its lowest 60% of atoms held. In rev-vdW-DF2 its surface energy is 22% above that of the lowest face that was tried, (111). In rev-vdW-DF2's tests of this slab with Cl, CO and an adatom, a finer k-mesh than the energies' moved an energy of adsorption by up to 0.009 eV (0.5%), a wider cell (where the site was the same) by 0.02 eV (0.9%), and more held layers by 0.06 eV (3.3%), where the percentages are of those energies' mean size. This face is as it was cut. A real clean Ir(100) takes on a denser, nearly hexagonal top layer, which many adsorbates undo, and which wasn't calculated.", "method": "Plane-wave PAW DFT. rev-vdW-DF2 made the structures and vibrations, from starts that learned potentials proposed, and r²SCAN+rVV10, optB88-vdW and RPBE are single points on those structures. optB88-vdW is close kin to rev-vdW-DF2, so their agreement shows little, and RPBE has no dispersion, so it binds large fragments too weakly. A star marks what is adsorbed. Each fragment is alone in its cell on a clean face, where a film that grows is crowded and rough. Energies are electronic, with no zero-point energy unless they say so. The slab is Ir125, with its lowest 75 atoms held, in a cell of 1.86 nm² by 27.5 Å, with a dipole correction. Its k-mesh is 2×2 shifted for structures and 3×3 shifted for energies, which are extrapolated from a Gaussian smearing of 0.2 eV. Each energy had a search for lower electronic states. rev-vdW-DF2's also tested for a magnet, and the other methods have spin only where it found one. Free molecules and solids were relaxed in rev-vdW-DF2 too, in cells and meshes of their own, and each method has one cutoff for them and the slab. Atoms count as bonded within 1.22 times the sum of their covalent radii plus 0.1 Å, and hollows of different stacking aren't told apart. Wavenumbers are with the slab held still, so by the reduced mass the stretch of a bond to one of its atoms is too low, by up to about half where that atom is much the lighter.", "search": "The learned potential PET-MAD relaxed 112 starts, which were made by docking it at random sites. It then tried 96 changes to the lowest. Another learned potential relaxed 144 more starts. DFT relaxed 4 of the proposed structures. Its state came from none of those searches' starts, but from a second search or a saddle's descent.", "known_errors": ["Against 9 binding energies of H, O and small molecules on Ru, Rh and Ir, derived from measurements, the mean absolute error was 0.33 eV (29% of the mean size) in rev-vdW-DF2, 0.49 (43%) in r²SCAN+rVV10, 0.33 (29%) in optB88-vdW and 0.29 (25%) in RPBE. In rev-vdW-DF2, all of them were too strong. RPBE's error is mostly that of NH₃ and two alkanes, which it binds too weakly or not at all. In rev-vdW-DF2, 7 differences between them of over 0.2 eV (0.61 on average) were 25% off, and 100% had the right sign. So rev-vdW-DF2 missed our pass mark (0.2 eV and 25%, with differences under 50% off and 85% right in sign). Trends between faces are barely tested. No measured case had a halogen, a precursor or a large ligand, or was on Mo or a compound.", "In all 26 whole reactions that were checked against tabulated enthalpies (of metal halides, carbonyls and RuO₄), all four methods put the way from the gaseous precursor to the film too far uphill, by a mean 1.6 to 1.9 eV a molecule (47% to 57% of the mean size). Their spread doesn't show this error, and how it's shared among the steps is unknown.", "A random 75 early fragments were searched again, about three times as hard and from another seed. In rev-vdW-DF2 that found a state over 0.1 eV lower (3% of a mean formation energy) in 6 of them, by at most 0.8 eV. The larger ones among them had had about 50 to 65 starts on PET-MAD, where later ones have 112."], "first_starts_that_became_something_else_on_PET-MAD": {"Ir(cyclo[C(CH2CH2)CHCHCHCH])(cyclo[CCHCH2CH2CHCH])* + H*": 14, "Ir(cyclo[C(CH2CH2)CCHCHCH])(chd)* + H*": 8, "Ir(cyclo[C(CHCH2)CHCHCHCH])(chd)* + H*": 3, "IrH(cyclo[C(CH2CH2)CHCHCHCH])(cyclo[CCH2CH2CHCHCH])*": 2, "others": 13}, "formation_energy_eV": {"reaction": "Ir(solid) + 13 CH4(g) → Ir(cyclo[C(CH2CH2)CHCHCHCH])(chd)* + 18 H2(g)", "rev-vdW-DF2": 9.04, "r²SCAN+rVV10": 10.02, "optB88-vdW": 9.19, "RPBE": 14.03, "range": "4.99 eV, 47% of their mean size (0.98 eV without RPBE)", "signs": "agree"}, "in_rev-vdW-DF2": {"bonded": "Ir to 4 Ir; C to 1 Ir (×8)", "bonds_to_the_slab_Å": {"Ir1–Ir(s)": [2.48, 2.56, 2.58, 2.59], "C8–Ir(s)": [2.17], "C9–Ir(s)": [2.14], "C11–Ir(s)": [2.24], "C13–Ir(s)": [2.21], "C15–Ir(s)": [2.13], "C17–Ir(s)": [2.13], "C19–Ir(s)": [2.23], "C29–Ir(s)": [2.17]}, "own_bonds_Å": {"Ir1–C2": 2.08, "C2–C5": 1.52, "C5–C8": 1.53, "C8–C9": 1.52, "C9–C11": 1.48, "C11–C13": 1.43, "C8–C15": 1.52, "C13–C15": 1.48, "C17–C19": 1.49, "Ir1–C21": 2.12, "C19–C21": 1.49, "C21–C23": 1.53, "C23–C26": 1.53, "C17–C29": 1.5, "C26–C29": 1.54}, "bader_charge_e": -0.24, "bader_charges_e": {"Ir1": 0.22, "C2": -0.14, "C5": 0.05, "C8": -0.06, "C9": -0.1, "C11": -0.09, "C13": -0.09, "C15": -0.1, "C17": -0.1, "C19": -0.08, "C21": -0.1, "C23": 0.04, "C26": 0.03, "C29": -0.1}, "work_function_eV": {"clean": 5.81, "with_it": 4.65}, "d_band_centre_of_the_bonded_atoms_when_clean_eV": -2.03, "largest_move_of_a_slab_atom_Å": 0.27, "wavenumbers_cm-1": "79 97 106 129 133 137 147 174 182 199 219 265 281 340 348 366 405 408 447 480 516 522 529 583 596 617 691 699 741 761 767 798 810 817 845 851 861 869 888 914 917 922 944 947 955 961 966 1025 1027 1034 1042 1060 1070 1088 1120 1139 1143 1164 1195 1203 1253 1264 1269 1270 1282 1296 1307 1309 1313 1344 1403 1409 1412 1424 2814 2816 2879 2911 2929 2935 2938 2945 2960 2966 2980 2990 2996 3002 3085 3097", "poses_and_their_eV_above_it_on_the_structures_mesh": [["Ir to 4 Ir; C to 1 Ir (×8)", 0.0], ["Ir to 4 Ir; C to 1 Ir (×7)", 0.28], ["Ir to 4 Ir; C to 1 Ir (×7)", 0.6]], "structure_Å": "Ir1 0.00 0.00 1.69; C2 -0.26 1.26 3.33; H3 0.13 0.84 4.27; H4 0.24 2.22 3.13; C5 -1.77 1.39 3.34; H6 -2.25 0.39 3.41; H7 -2.11 1.94 4.25; C8 -2.35 2.10 2.12; C9 -2.06 3.59 2.05; H10 -1.24 3.96 2.68; C11 -3.37 4.27 2.15; H12 -3.47 5.30 2.52; C13 -4.43 3.31 2.15; H14 -5.43 3.50 2.54; C15 -3.86 1.95 2.04; H16 -4.30 1.16 2.66; C17 0.74 -3.82 2.03; H18 1.31 -4.63 2.52; C19 1.33 -2.47 2.22; H20 2.41 -2.51 2.43; C21 0.59 -1.50 3.07; H22 1.28 -0.95 3.73; C23 -0.57 -2.12 3.85; H24 -0.12 -2.78 4.62; H25 -1.14 -1.36 4.40; C26 -1.51 -2.95 2.97; H27 -2.08 -2.25 2.32; H28 -2.26 -3.47 3.58; C29 -0.75 -3.99 2.13; H30 -0.98 -5.02 2.46; Ir(s) -1.46 -1.36 0.06; Ir(s) -1.59 1.41 0.21; Ir(s) 1.38 -1.55 0.20; Ir(s) 1.30 1.34 0.06; Ir(s) -1.48 4.06 0.04; Ir(s) -4.25 4.12 0.10; Ir(s) -4.22 1.35 0.03; Ir(s) 1.26 -4.17 -0.01; Ir(s) -1.43 -4.11 0.07"}, "doubts": ["Some of these results are doubtful; see the notes after them."], "notes_on_the_results": {"doubts": ["It has a ring that lies on the slab, and holds its Ir by only one carbon, so it's well on the way to splitting.", "In DFT 1 of its 4 starts didn't stay whole, and the lowest of those became Ir(cyclo[C(CH2CH)CHCHCHCH])(chd)* + H*, so this minimum may be a high and short-lived one, whose energy is no guide to how strongly the face binds it."]}, "run_times": ["a search for a fragment's poses with the learned potential PET-MAD (155 atoms): 1,546 s on 16 vCPUs (Intel Xeon).", "relaxations with a learned potential, and not DFT (155 atoms): 51 s on one shared H100.", "rev-vdW-DF2 relaxation of a slab, 5 runs (125 to 155 atoms): 186 to 1,806 s each on 16 vCPUs (AMD EPYC, Intel Xeon).", "a run of the DFT code that needed more memory, 2 runs (125 to 155 atoms): 263 to 365 s each on 16 vCPUs (AMD EPYC, Intel Xeon).", "rev-vdW-DF2 single point on a slab, with a search for lower electronic states, 2 runs (125 to 155 atoms): 788 to 1,316 s each on 32 vCPUs (AMD EPYC, Intel Xeon).", "r²SCAN+rVV10 single point on a slab, with a search for lower electronic states, 2 runs (125 to 155 atoms): 524 to 675 s each on 16 vCPUs (AMD EPYC).", "optB88-vdW single point on a slab, with a search for lower electronic states, 2 runs (125 to 155 atoms): 175 to 178 s each on 16 vCPUs (AMD EPYC).", "RPBE single point on a slab, with a search for lower electronic states, 2 runs (125 to 155 atoms): 165 to 236 s each on 16 vCPUs (AMD EPYC).", "rev-vdW-DF2 single point on a slab, with a search for lower electronic states (125 atoms): 92 s on 16 vCPUs (AMD EPYC).", "rev-vdW-DF2 force constants of an adsorbate by finite differences in the DFT code, 5 runs (155 atoms): 1,867 to 4,805 s each on 16 vCPUs (AMD EPYC, Intel Xeon)."]}